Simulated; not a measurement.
{"formula": "RuNbO4", "space_group": "I4_1md", "property": "magnetic ordering temperature, exchange couplings and magnons", "method": {"name": "r²SCAN linear response, with a classical Monte Carlo", "program": "The DFT code and UppASD 6.0.2"}, "notes": ["These values belong to the calculated collinear order, which may well not be the real one, and another order would have others.", "The spins are turned slightly, with all the electrons free to relax, and the energy is mapped on E = −Σ J e·e over pairs of unit vectors, so a positive J favours parallel spins.", "The Curie–Weiss temperature is much rougher than an ordering temperature, and can have the wrong sign where couplings compete.", "A coupling's neighbours are the number of such pairs that an atom of its first site has, on average.", "The remaining notes are on the crystal's structure and ground state.", "Without a U, r²SCAN can turn an insulating oxide or halide with moments into a metal.", "r²SCAN can give a metal moments that are too large, or that the real one lacks, and can choose the wrong order."], "caution": "Some of these results are doubtful; see the notes after them.", "structure": {"cell": {"a": 6.793, "c": 5.811}, "sites": [["Ru", "4a", 0, 0, 0], ["Nb", "4a", 0, 0, 0.4724], ["O", "8b", 0, 0.2008, 0.7389], ["O", "8b", 0, 0.2126, 0.2523]], "relaxed_in": "r²SCAN", "starting_structure": "a calculated one from the Alexandria database"}, "values": {"curie_temperature_K": 95, "mean_field_temperature_K": 172, "curie_weiss_temperature_K": 172, "model_keeps_the_order": true, "magnon_bandwidth_meV": 177, "spin_wave_stiffness_meV_Å2": 116, "exchange_stiffness_pJ_per_m": 0.69, "mean_spins_with_what_they_induce_μB": {"Ru": 1.0}, "chief_couplings": [{"pair": "Ru–Ru", "distance_Å": 3.69, "neighbours": 4, "J_meV": 11.9}, {"pair": "Ru–Ru", "distance_Å": 5.53, "neighbours": 4, "J_meV": 0.8}, {"pair": "Ru–Ru", "distance_Å": 6.79, "neighbours": 2, "J_meV": 2.0}, {"pair": "Ru–Ru", "distance_Å": 6.79, "neighbours": 2, "J_meV": -1.6}, {"pair": "Ru–Ru", "distance_Å": 7.73, "neighbours": 8, "J_meV": -0.38}, {"pair": "Ru–Ru", "distance_Å": 8.76, "neighbours": 8, "J_meV": -0.5}]}, "ground_state": {"method": "r²SCAN", "program": "dft", "energy_above_hull_meV_per_atom": 18, "magnetic_order": "ferromagnetic"}, "notes_on_the_results": {"notes": ["An oxide or a halide without a gap is often a false metal, whose couplings can be far from the real crystal's.", "In this calculation it is a metal.", "All of one atom's couplings add up to: Ru +44.4 meV. The model fades them out between 12 and 24 Å, and each sum is of the faded ones, though the chief couplings are given whole.", "In the model this order is stable against every small turn, so no spiral, canting or other order lies lower.", "Moments this small change their size as they turn, which the model leaves out, so the temperatures may be wrong by a factor of two or more.", "The magnons are from linear spin-wave theory without anisotropy. The higher magnons would be broadened by the electrons' spin flips. The model holds these small moments at a fixed size, so its magnons may be far off.", "The response is on a k-mesh of 729 points, with a smearing of 0.1 eV.", "A metal's distant couplings converge slowly. In our test on 142 metals of up to 16 atoms, by the force theorem, a k-mesh 1.5 times as fine, with the couplings faded out by 36 Å, changed the mean-field temperature by a median 1%. It changed those stiffnesses and magnon speeds that we would give as values by a median 3%, and one in ten by over 14%, and it reversed the order's stability against small turns in 9 of the metals.", "The remaining notes are on the crystal's structure and ground state.", "The ground state leaves out spin–orbit coupling, which is strong on Ru, and can change or remove the moments, and with them the order and any gap."]}, "run_times": {"this_property": ["r²SCAN single point (12 atoms, 5×5×5 k-mesh, spin-polarised, light settings): 10 s on 4 vCPUs (AMD EPYC).", "r²SCAN single point with exchange couplings (12 atoms, 9×9×9 k-mesh, spin-polarised): 25 min on 8 vCPUs (Intel Xeon).", "UppASD, classical Heisenberg Monte Carlo temperature scan with the model's ground state and spin waves (2 spins and 844 couplings per cell, supercells of some thousands of spins): 4.6 min on 2 vCPUs (Intel Xeon).", "Together these used 3.5 vCPU-hours."]}}